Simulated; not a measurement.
{"formula": "Ti5PtZn4", "space_group": "P4/mmm", "property": "Bader charges", "method": {"name": "r²SCAN, with Bader's analysis of the density", "program": "our DFT code", "known_error": "In our tests on over 100 crystals, our DFT code's and VASP's mean charges of an element differed by 0.01 e in the median, and by about 0.3 e at most, in perchlorates, where our DFT code's match a calculation with all the electrons."}, "notes": ["Sites are numbered by element in the order of the structure's list, and are given only where an element's atoms differ by 0.05 e or more.", "A Bader charge is not an oxidation state: in a salt it's usually smaller, and in an alloy it also counts how the atoms share the space.", "Our own script averages the atoms' charges, and gives any maximum of the density on a bond between two like atoms of a non-metal or metalloid to those atoms.", "Electrons between the atoms, as in an electride, count as an atom's unless the density has a maximum there.", "The values leave out spin–orbit coupling.", "The remaining notes are on the crystal's structure and ground state.", "r²SCAN can give a metal moments that are too large, or that the real one lacks, and can choose the wrong order."], "caution": "The crystal's structure or ground state is in some doubt; see the notes after the results.", "values": {"mean_charges_e": {"Ti": 1.17, "Pt": -1.77, "Zn": -1.03}, "charges_of_unlike_sites_e": {"Ti1": 1.08, "Ti2": 1.08, "Ti3": 1.31, "Zn1": -1.07, "Zn2": -0.98}, "mean_basin_volumes_Å3": {"Ti": 11.6, "Pt": 22.9, "Zn": 18.3}}, "structure": {"cell": {"a": 3.197, "c": 15.066}, "sites": [["Ti", "1a", 0, 0, 0], ["Ti", "2g", 0, 0, 0.2004], ["Ti", "2g", 0, 0, 0.3993], ["Pt", "1d", 0.5, 0.5, 0.5], ["Zn", "2h", 0.5, 0.5, 0.1], ["Zn", "2h", 0.5, 0.5, 0.2985]], "relaxed_in": "r²SCAN", "starting_structure": "a calculated one from the Alexandria database"}, "ground_state": {"method": "r²SCAN", "program": "our DFT code", "energy_above_hull_meV_per_atom": 88, "magnetic_order": "antiferromagnetic"}, "notes_on_the_results": {"notes": ["The remaining notes are on the crystal's structure and ground state.", "In its magnetic order, a distortion strains the crystal by up to 2.0%, which is averaged out in the structure that is given."]}, "run_times": {"this_property": ["Our DFT code, r²SCAN single point with Bader charges (20 atoms, 288 k-points, spin-polarised): 97 s on 16 vCPUs (Intel Xeon)."]}}